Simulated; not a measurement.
{"formula": "Nb3CrRu2", "space_group": "Cmmm", "property": "electric field gradients and quadrupole couplings", "method": {"name": "r²SCAN", "program": "dft", "known_error": "In our tests on 74 crystals, 83 quadrupole couplings of various elements lay typically 10% from the measured ones, and within 25% four times in five, though small ones can be far off."}, "notes": ["The remaining notes are on the crystal's structure and ground state.", "r²SCAN puts the magnetic metals Cr, Fe and Co too low in energy beside many of their compounds, so one that has been made can seem unstable, most of all where that element is among its competing phases."], "caution": "Some of these results are doubtful; see the notes after them.", "values": {"sites": null}, "structure": {"cell": {"a": 4.422, "b": 13.256, "c": 6.294}, "sites": [["Nb", "4k", 0, 0, 0.2433], ["Nb", "8n", 0, 0.3302, 0.2403], ["Cr", "4i", 0, 0.1658, 0], ["Ru", "2b", 0.5, 0, 0], ["Ru", "2c", 0.5, 0, 0.5], ["Ru", "4j", 0, 0.1655, 0.5]], "relaxed_in": "r²SCAN", "starting_structure": "a calculated one from the Alexandria database"}, "ground_state": {"method": "r²SCAN", "program": "dft", "energy_above_hull_meV_per_atom": 42, "magnetic_order": "none"}, "notes_on_the_results": {"notes": ["The gradients are for atoms at rest. Vzz is the tensor's principal value of largest size, in 10²¹ V/m², and η its asymmetry. C_Q is the size of eQVzz/h, for ⁹³Nb, which has spin 9/2 and Q = −320 mb (Stone, IAEA, INDC(NDS)-0833, 2021). A site's number counts its element's sites in the structure's order. None is given as a value, since a gradient at Nb didn't settle.", "At Nb1, Vzz = +1.02 along a and η = 0.92, so ⁹³Nb has C_Q = 7.90 MHz and its highest NQR line at 1.22 MHz. A coarser mesh of k-points changes it by 18%.", "The gradient at Nb2 didn't settle, since its Vzz of about +0.57 changes by 0.17 on a coarser mesh of k-points.", "By Löwdin's projections, Nb1's d orbitals hold 4.15 electrons, and dxy + dx²−y² − (dxz + dyz)/2 − dz² is +0.08, with z along the axis of Vzz. These counts move charge from anions to cations, so they compare only between sites with like neighbours, and to about 0.03 electron. A positive imbalance makes Vzz more positive, but uneven p orbitals, which aren't counted, often outweigh it.", "Vzz at other sites: Cr +0.47, Ru1 +4.63, Ru2 +2.68, Ru3 −3.53.", "At another element's site that isn't called unsure, a coarser mesh of k-points may change the gradient by up to a quarter, or by 0.04 × 10²¹ V/m² where it is small."]}, "run_times": {"this_property": ["r²SCAN single point with electric field gradients (12 atoms, 1,050 k-points): 18 s on 16 vCPUs (AMD EPYC).", "r²SCAN single point with electric field gradients (12 atoms, 480 k-points): 33 s on 4 vCPUs (AMD EPYC).", "r²SCAN single point (12 atoms, 480 k-points): 30 s on 4 vCPUs (AMD EPYC).", "Together these used 9.0 vCPU-minutes."]}}